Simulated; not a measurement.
{"formula": "AlSb2O6", "space_group": "P321", "property": "Mössbauer parameters", "of": {"nucleus": "121Sb"}, "method": {"name": "r²SCAN", "program": "dft", "known_error": "In our tests its isomer shifts missed 16 measured ones by 0.5 mm/s on average, and its quadrupole couplings missed 83 measured ones of various elements, three of them Sb's, by 10% in the median."}, "notes": ["The parameters are for atoms at rest. Velocities are for the γ ray of 37.13 keV. The coupling is eQVzz, for the ground level's tabulated quadrupole moment Q of −543 mb (Stone, IAEA, INDC(NDS)-0833, 2021). A site's number counts its element's sites in the structure's order.", "The isomer shift is against InSb, from the density at the nucleus by a straight line that is fitted to the measured shifts of 16 sites. In our tests that line put InSb itself at +0.47 mm/s, and not at zero. How well it ranks similar crystals hasn't been tested.", "Spin–orbit coupling is left out, which can move the gradients at and beside Sb. In our tests it moved some heavy elements' by next to nothing, and Bi's in Bi₂Se₃ by over half.", "Where the asymmetry is near 1, the signs and Vzz's axis say little."], "caution": "The crystal's structure or ground state is in some doubt; see the notes after the results.", "structure": {"cell": {"a": 8.619, "c": 4.657}, "sites": [["Al", "1a", 0, 0, 0], ["Al", "2d", "1/3", "2/3", 0.4929], ["Sb", "3e", 0.364, 0, 0], ["Sb", "3f", 0.698, 0, 0.5], ["O", "6g", 0.0981, 0.2101, 0.2282], ["O", "6g", 0.1216, 0.5871, 0.2732], ["O", "6g", 0.2229, 0.4507, 0.715]], "relaxed_in": "r²SCAN", "starting_structure": "a calculated one from the Alexandria database"}, "values": {"sites": {"Sb1": {"isomer_shift_mm_per_s": -2.81, "quadrupole_coupling_mm_per_s": -1.33, "Vzz_1e21_V_per_m2": 3.04, "asymmetry": 0.91, "Vzz_axis": "at right angles to c"}, "Sb2": {"isomer_shift_mm_per_s": 7.09, "quadrupole_coupling_mm_per_s": 1.4, "Vzz_1e21_V_per_m2": -3.19, "asymmetry": 0.39, "Vzz_axis": "at 59° to its shortest bond (to O)"}}, "mean_isomer_shift_mm_per_s": 2.14}, "ground_state": {"method": "r²SCAN", "program": "dft", "energy_above_hull_meV_per_atom": 110, "magnetic_order": "none"}, "notes_on_the_results": {"notes": ["By Löwdin's projections, Sb1's valence shell holds 1.45 s and 1.63 p electrons, of which the p orbital along the axis of Vzz holds 0.53 electrons, and the two across it 0.55 each on average; Sb2's valence shell holds 1.02 s and 1.73 p electrons, of which the p orbital along the axis of Vzz holds 0.58 electrons, and the two across it 0.58 each on average. These counts move charge from anions to cations, so they compare only between sites with like neighbours, and to about 0.03 electron. In our tests an imbalance of under 0.2 electron followed the gradient poorly. In a few test crystals an s electron was worth about −19 mm/s of shift, and a p electron +1.", "The remaining notes are on the crystal's structure and ground state.", "The ground state's Fermi level lies about 2.2 eV above a gap of about 0.8 eV, with 3 electrons between them for every 27 atoms, and about 0.9 eV below a gap of about 0.3 eV, with 3 holes between them for every 27 atoms.", "By the formula's charges, its Sb has a partly filled s shell, so in the real crystal those ions may split into two valences and open a gap. In our tests BaBiO₃, SrBiO₃ and BiO₂ were metals with one Bi site, but had gaps in lower forms with two."]}, "run_times": {"this_property": ["r²SCAN single point with electric field gradients, 2 runs (27 atoms): 14 s (243 k-points) and 24 s (360 k-points) on 16 vCPUs (Intel Xeon).", "r²SCAN single point (27 atoms, 360 k-points): 23 s on 16 vCPUs (AMD EPYC).", "Together these used 16 vCPU-minutes."]}}